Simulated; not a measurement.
{"formula": "BaLa2Se4", "space_group": "I-42d", "property": "Pockels effect", "method": {"name": "r²SCAN perturbation theory for χ⁽²⁾, the Raman tensors and the Born charges, and r²SCAN+rVV10 finite displacements for the vibrations at Γ, in a clamped cell at 0 K and at low optical frequency", "program": "The DFT code, with our own scripts for combining those by Veithen, Gonze and Ghosez's formula", "known_error": "In our tests on ten bulk crystals with gaps over 1.5 eV in r²SCAN, a main entry was typically 16% from the measured one and 0.6 to 1.3 times it, but three or four times off against films of AlN and GaN, and other entries were rougher."}, "notes": ["r is in Voigt's notation, with x, y and z along a, b and c. Symmetry gives the entries that aren't listed, and all change sign in the inverted crystal.", "Each largest value is over all polarisations of the light and directions of the field. The field's sense, which isn't given, is the one that makes r positive, and its parts' signs follow that.", "A field E changes the refractive index n by −n³rE/2.", "A direction in square brackets is a lattice vector's.", "The remaining notes are on the crystal's structure and ground state.", "The gap in r²SCAN+rVV10 is typically 20 to 30% too narrow, by our tests."], "values": {"largest_r_pm_per_V": 1.16, "largest_n3r_pm_per_V": 23.5, "largest_n3r_over_the_permittivity_along_the_field_pm_per_V": 1.15, "of_the_largest_r": {"light_polarised": "along [101]", "field": "along b", "electrons_part_pm_per_V": 0.54, "ions_part_pm_per_V": 0.62, "clamped_permittivity_along_the_field": 20.5, "vibrations_that_give_most": [{"frequency_cm-1": 112, "part_pm_per_V": 0.46, "kinetic_energy": "52% on La and 46% on Se"}, {"frequency_cm-1": 141, "part_pm_per_V": -0.22, "kinetic_energy": "56% on Se and 36% on Ba"}, {"frequency_cm-1": 127, "part_pm_per_V": 0.2, "kinetic_energy": "55% on Se, 23% on La and 22% on Ba"}]}, "r_pm_per_V": {"r41": -1.16, "r63": -0.1}, "electrons_parts_pm_per_V": {"r41": -0.54, "r63": -0.52}, "ions_parts_pm_per_V": {"r41": -0.62, "r63": 0.42}, "refractive_indices_for_light_polarised": {"across c": 2.742, "along c": 2.702}}, "structure": {"cell": {"a": 9.277, "c": 9.211}, "sites": [["Ba", "4a", 0, 0, 0], ["La", "8d", 0.373, 0.25, 0.125], ["Se", "16e", 0.0775, 0.1694, 0.3107]], "relaxed_in": "r²SCAN+rVV10", "starting_structure": "a calculated one from the Materials Project"}, "ground_state": {"method": "r²SCAN+rVV10", "program": "dft", "energy_above_hull_meV_per_atom": 0, "magnetic_order": "none"}, "notes_on_the_results": {"notes": ["The electrons' response keeps r²SCAN's own gap, which is about 2.2 eV on its k-mesh, though a mesh can miss the band edges. The cell is clamped, as above its acoustic resonances, so the part that a piezoelectric strain adds is left out.", "The product n³r is largest for about the same light and field as r.", "The ratio of n³r to the clamped permittivity along the field is largest for about the same light and field as r."]}, "run_times": {"this_property": ["r²SCAN DFPT Raman tensors and χ⁽²⁾ with their ground state (14 atoms, 3×3×3 k-mesh, further k-points of its own for the field's response): 5.8 min on 16 vCPUs (AMD EPYC).", "r²SCAN+rVV10 finite-difference Γ-point phonons with their ground state (14 atoms, 32 k-points): 64 s on 16 vCPUs (AMD EPYC).", "r²SCAN DFPT permittivity and Born charges with their ground state (14 atoms, 32 k-points, further k-points of its own for the field's response): 33 s on 16 vCPUs (AMD EPYC).", "Together these used 2.0 vCPU-hours."]}}